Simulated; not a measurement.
{"formula": "Zr2CrZn16", "space_group": "R3m", "property": "plasma frequency and Fermi velocity", "method": {"name": "r²SCAN", "program": "The DFT code and BoltzTraP2 26.3.1", "known_error": "In our tests on 28 metals, its plasma frequencies missed the measured ones by 13% in the median and were mostly too high, most of all in the magnets Fe and FeSn, at 1.7 and 2.6 times the measured."}, "notes": ["BoltzTraP2 interpolated the bands from 663 irreducible k-points. The sums over the Fermi surface are at 300 K, without spin–orbit coupling. The plasma frequency is Drude's, unscreened. All electrons are taken to have one mean free path λ, which isn't calculated. Correlations that make electrons heavier are left out.", "These are the figures of the magnetic order that is given, and can change much with that order.", "The remaining notes are on the crystal's structure and ground state.", "r²SCAN puts the magnetic metals Cr, Fe and Co too low in energy beside many of their compounds, so one that has been made can seem unstable, most of all where that element is among its competing phases.", "r²SCAN can give a metal moments that are too large, or that the real one lacks, and can choose the wrong order."], "structure": {"cell": {"a": 8.735, "c": 12.789}, "sites": [["Zr", "3a", 0, 0, 0], ["Zr", "3a", 0, 0, 0.3251], ["Cr", "3a", 0, 0, 0.5642], ["Zn", "3a", 0, 0, 0.7714], ["Zn", "9b", 0.1642, 0.8358, 0.1417], ["Zn", "9b", 0.167, 0.833, 0.4929], ["Zn", "9b", 0.1755, 0.8245, 0.8423], ["Zn", "18c", 0.0353, 0.3685, 0.3257]], "relaxed_in": "r²SCAN", "starting_structure": "a calculated one from the Alexandria database"}, "values": {"plasma_frequency_eV": 3.34, "rms_fermi_velocity_1e5_m_per_s": 5.2, "resistivity_times_mean_free_path_1e-16_ohm_m2": 24.4, "lowest_plasma_frequency_eV": 3.27, "highest_plasma_frequency_eV": 3.47, "resistivity_times_mean_free_path_along_best_axis_1e-16_ohm_m2": 24.2, "resistivity_times_mean_free_path_along_worst_axis_1e-16_ohm_m2": 24.6, "spin_polarisation_of_current_percent": -4}, "ground_state": {"method": "r²SCAN", "program": "dft", "energy_above_hull_meV_per_atom": 38, "magnetic_order": "ferromagnetic"}, "notes_on_the_results": {"notes": ["The plasma frequency is 3.27 eV in the ab plane and 3.47 along c, with a root mean square of 3.34.", "The resistivity times λ is 24.6 × 10⁻¹⁶ Ω m² in the ab plane and 24.2 along c, with a harmonic mean of 24.4.", "The mean plasma frequency is 2.31 eV for the majority spin and 2.40 eV for the minority spin, which add in squares. In these sums the two spins have 0.14 and 0.09 states per eV and atom, with root-mean-square velocities of 4.67 and 5.91 × 10⁵ m/s. With one relaxation time, the current's spin polarisation is 4%, in favour of the minority spin."]}, "run_times": {"this_property": ["r²SCAN single point with band energies, 7 runs (19 atoms, 400 k-points, spin-polarised): from 28 s (bands at 44 k-points) to 6.2 min (bands at 320 k-points) on 16 vCPUs, summing to 17 min.", "BoltzTraP2, band interpolation and Boltzmann transport, 4 runs (19 atoms): from 3 s (10 bands, 44 irreducible k-points) to 6 s (11 bands, 663 irreducible k-points) on 4 vCPUs (AMD EPYC), summing to 18 s.", "Together these used 4.5 vCPU-hours."]}}